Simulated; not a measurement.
{"formula": "Sc3Zn7Al2", "space_group": "R-3m", "property": "plasma frequency and Fermi velocity", "method": {"name": "r²SCAN", "program": "The DFT code and BoltzTraP2 26.3.1", "known_error": "In our tests on 28 metals, its plasma frequencies missed the measured ones by 13% in the median and were mostly too high, most of all in the magnets Fe and FeSn, at 1.7 and 2.6 times the measured."}, "notes": ["BoltzTraP2 interpolated the bands from 8971 irreducible k-points. The sums over the Fermi surface are at 300 K, without spin–orbit coupling, averaged over magnetic domains. The plasma frequency is Drude's, unscreened. All electrons are taken to have one mean free path λ, which isn't calculated. Correlations that make electrons heavier are left out.", "These are the figures of the magnetic order that is given, and can change much with that order."], "caution": "The crystal's structure or ground state is in some doubt; see the notes after the results.", "values": {"plasma_frequency_eV": 3.11, "rms_fermi_velocity_1e5_m_per_s": 3.1, "resistivity_times_mean_free_path_1e-16_ohm_m2": 17.2, "lowest_plasma_frequency_eV": 3.05, "highest_plasma_frequency_eV": 3.23, "resistivity_times_mean_free_path_along_best_axis_1e-16_ohm_m2": 16.1, "resistivity_times_mean_free_path_along_worst_axis_1e-16_ohm_m2": 17.8}, "structure": {"cell": {"a": 5.221, "c": 24.937}, "sites": [["Sc", "3a", 0, 0, 0], ["Sc", "6c", 0, 0, 0.1425], ["Zn", "3b", 0, 0, 0.5], ["Zn", "18h", 0.1635, 0.8365, 0.2484], ["Al", "6c", 0, 0, 0.3344]], "relaxed_in": "r²SCAN", "starting_structure": "a calculated one from the Alexandria database"}, "ground_state": {"method": "r²SCAN", "program": "dft", "energy_above_hull_meV_per_atom": 53, "magnetic_order": "antiferromagnetic", "kind_of_order_is_decided_in_this_method": false}, "notes_on_the_results": {"notes": ["The plasma frequency is 3.05 eV in the ab plane and 3.23 along c, with a root mean square of 3.11. On their own k-mesh, these sums have 0.63 states per eV and atom at the Fermi level.", "The resistivity times λ is 17.8 × 10⁻¹⁶ Ω m² in the ab plane and 16.1 along c, with a harmonic mean of 17.2.", "The remaining notes are on the crystal's structure and ground state.", "The magnetic order is undecided, since the lowest states are too close to rank with confidence. DFT often gives a metal weak moments that the real one lacks, so this one's may not be real."]}, "run_times": {"this_property": ["r²SCAN single point with band energies, 28 runs (24 atoms, 256 k-points, spin-polarised): from 51 s (bands at 58 k-points) to 3.2 min (bands at 602 k-points) on 16 vCPUs (AMD EPYC), summing to 71 min.", "BoltzTraP2, band interpolation and Boltzmann transport, 5 runs (24 atoms): from 3 s (20 bands, 58 irreducible k-points) to 77 s (22 bands, 3,007 irreducible k-points) on 4 vCPUs (AMD EPYC), summing to 1.8 min.", "BoltzTraP2, band interpolation and Boltzmann transport (24 atoms, 22 bands, 8,971 irreducible k-points): 3.3 min on 32 vCPUs (AMD EPYC).", "Together these used 21 vCPU-hours."]}}